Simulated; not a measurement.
{"formula": "TlPO3", "space_group": "P2_1/c", "property": "Seebeck coefficient against doping and temperature", "of": {"carriers": "electrons"}, "method": {"name": "Boltzmann equation at a constant relaxation time, on HSE06's bands with spin–orbit coupling, as our own script fitted them to its levels and r²SCAN's", "program": "The DFT code and BoltzTraP2 26.3.1", "known_error": "In our only tests with gaps over 1 eV in r²SCAN, on three oxides and TiCoSb, whose gaps reach 2.2 eV, it fell short of all 14 measured coefficients, typically by a third. Our checks add no k-points between the lines that a note describes, so a value can occasionally be off by several times what they show, above all where many bands cross near an edge, as in a supercell."}, "notes": ["Each mass is that of one parabolic band with as many electrons and the same conductivity or Seebeck coefficient.", "The values without an axis are for grains of all orientations side by side. In so low a symmetry the axes are the conductivity's principal ones, which are found anew at each doping and temperature.", "While one sign of carrier conducts, the coefficient depends on how the relaxation time changes with energy, and not on its length. The second set of values has scattering in proportion to the density of states, which in doped crystals missed measurements by more, nearly always falling short, and sometimes had the wrong sign.", "The highest power factor is sought among the dopings of 10¹⁷ to 10²¹ per cm³ that give the coefficient the carriers' own sign, and leave the Fermi level within 0.5 eV of the gap.", "Doping only moves the Fermi level in the static crystal's bands, which is crude at 10²¹ per cm³. Phonon drag and polarons are left out, and whether the crystal can be so doped or so heated isn't calculated.", "The remaining notes are on the crystal's structure and ground state.", "The gap in r²SCAN is typically 20 to 30% too narrow, by our tests.", "With spin–orbit coupling a gap in r²SCAN is usually too narrow, so it needn't be nearer the real one than the gap without."], "values": {"net_doping_per_cm3": [1e+18, 1e+19, 1e+20, 1e+21], "seebeck_coefficient_microvolt_per_K": {"300 K": [-494, -298, -122, -22], "600 K": [-577, -379, -188, -45], "900 K": [-622, -424, -230, -71]}, "seebeck_coefficient_with_scattering_by_density_of_states_microvolt_per_K": {"300 K": [-447, -253, -94, -6], "600 K": [-538, -341, -156, -9], "900 K": [-584, -386, -193, -19]}, "seebeck_coefficient_by_axis_microvolt_per_K": {"best conducting": {"300 K": [-499, -303, -126, -22], "600 K": [-579, -381, -188, -45], "900 K": [-622, -423, -228, -69]}, "second": {"300 K": [-495, -300, -123, -20], "600 K": [-578, -380, -189, -42], "900 K": [-623, -425, -230, -67]}, "third": {"300 K": [-479, -283, -110, -23], "600 K": [-569, -372, -185, -51], "900 K": [-624, -426, -234, -80]}}, "conductivity_over_relaxation_time_1e18_per_ohm_m_s": {"300 K": [0.046, 0.46, 4.4, 32], "600 K": [0.043, 0.43, 4.2, 31], "900 K": [0.04, 0.4, 3.9, 29]}, "conductivity_over_relaxation_time_by_axis_1e18_per_ohm_m_s": {"best conducting": {"300 K": [0.076, 0.76, 7.5, 51], "600 K": [0.073, 0.73, 7.1, 51], "900 K": [0.068, 0.68, 6.6, 48]}, "second": {"300 K": [0.034, 0.34, 3.3, 25], "600 K": [0.032, 0.32, 3.1, 24], "900 K": [0.03, 0.3, 2.9, 22]}, "third": {"300 K": [0.028, 0.28, 2.4, 19], "600 K": [0.024, 0.24, 2.2, 19], "900 K": [0.022, 0.22, 2.1, 17]}}, "fermi_level_above_the_conduction_band_bottom_eV": {"300 K": [-0.08, -0.02, 0.07, 0.36], "600 K": [-0.22, -0.1, 0.04, 0.35], "900 K": [-0.38, -0.2, -0.01, 0.32]}, "conductivity_mass_in_electron_masses": {"300 K": [0.61, 0.61, 0.64, 0.89], "600 K": [0.66, 0.66, 0.68, 0.91], "900 K": [0.71, 0.71, 0.73, 0.97]}, "seebeck_mass_in_electron_masses": {"300 K": [1.0, 1.0, 0.99, 0.72], "600 K": [0.95, 0.95, 0.93, 0.76], "900 K": [0.9, 0.9, 0.89, 0.81]}, "highest_power_factor_over_relaxation_time_1e10_W_per_m_K2_s": {"300 K": 6.7, "600 K": 15, "900 K": 23}, "doping_at_that_power_factor_per_cm3": {"300 K": 7e+19, "600 K": 1e+20, "900 K": 2e+20}, "seebeck_coefficient_at_that_power_factor_microvolt_per_K": {"300 K": -143, "600 K": -158, "900 K": -165}, "gap_of_these_bands_eV": 4.86}, "structure": {"cell": {"a": 6.299, "b": 4.273, "c": 13.092, "beta": 111.49}, "sites": [["Tl", "4e", 0.1861, 0.1615, 0.4103], ["P", "4e", 0.3585, 0.5068, 0.6819], ["O", "4e", 0.1457, 0.139, 0.1852], ["O", "4e", 0.3612, 0.6555, 0.5796], ["O", "4e", 0.4362, 0.7446, 0.282]], "relaxed_in": "r²SCAN", "starting_structure": "a calculated one from the Open Quantum Materials Database"}, "ground_state": {"method": "r²SCAN", "program": "dft", "energy_above_hull_meV_per_atom": 0, "magnetic_order": "none"}, "notes_on_the_results": {"notes": ["The bands are r²SCAN's, corrected by a fit to HSE06's own levels at 36 k-points. Near the edges the fit misses a point that is left out of it by about 4 meV, on average.", "The bands have a gap of 4.86 eV, against a gap of 4.09 eV in r²SCAN with spin–orbit coupling.", "The sums count the calculated bands' states within 1.2 eV of the band edges, with BoltzTraP2's limit on the Fermi function's argument (fd._FD_XMAX) set to 60. For the second set, our script finds the mean squared velocity at each energy in bins of 0.005 meV, on up to eight randomly shifted k-meshes.", "BoltzTraP2 interpolated the bands from 1,637 k-points that symmetry leaves distinct, and misses further points near the edges by about 1 meV. The crystal's lattice planes lie up to 12.2 Å apart, so each k-point near a band edge was put on a line of 16 across the zone, at right angles to those planes. As a check, the sums were repeated with lines of half as many, and with a Fourier series that is smoother from one line to the next, each time with other random shifts. That changes the given tables of Seebeck coefficients and conductivities by 2% or less, with a coefficient's size taken as at least 86 μV/K and at most 500."]}, "run_times": {"this_property": ["r²SCAN+SOC single point with band energies, 8 runs (20 atoms, 36 k-points): from 21 s (bands at 6 k-points) to 61 s (bands at 91 k-points) on 16 vCPUs (Intel Xeon), summing to 5.6 min.", "Gaussian-process model of a hybrid's correction to the bands, 3 runs: 2 to 4 s each on 4 vCPUs (AMD EPYC), summing to 8 s.", "HSE06+SOC single point with band energies, 2 runs (20 atoms, 12 k-points, light settings): 99 s (bands at 12 k-points) and 4.1 min (bands at 18 k-points) on 16 vCPUs (Intel Xeon).", "r²SCAN+SOC single point with band energies, 12 runs (20 atoms, 36 k-points): from 51 s (bands at 103 k-points) to 6.4 min (bands at 104 k-points) on 16 vCPUs (Intel Xeon), summing to 26 min.", "BoltzTraP2, band interpolation and Boltzmann transport, 3 runs (20 atoms, 10 bands): from 16 s (826 irreducible k-points) to 34 s (1,637 irreducible k-points) on 4 vCPUs, summing to 82 s.", "Together these used 10 vCPU-hours."]}}